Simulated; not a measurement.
{"formula": "InGaGeF6", "space_group": "P3m1", "property": "band gap", "method": {"name": "HSE06, without phonons or spin–orbit coupling, but for the values that name the coupling", "program": "dft"}, "notes": ["HSE06's band edges were sought on its k-mesh, at points where the ground state's bands lie at or near their edges, and where its own levels pointed to a narrower gap. So a place that symmetry doesn't fix is usually taken from those bands, and is only rough.", "Coordinates of k are in the reciprocal axes of the conventional cell."], "values": {"band_gap_eV": 4.24, "gap_type": "indirect", "valence_top_at": "near k = (0.31, 0.34, 0.5)", "conduction_bottom_at": "K", "least_direct_gap_eV": 4.31, "least_direct_gap_at": "K", "band_gap_with_spin_orbit_eV": 4.22}, "structure": {"cell": {"a": 5.562, "c": 5.482}, "sites": [["In", "1a", 0, 0, 0], ["Ga", "1b", "1/3", "2/3", 0.4904], ["Ge", "1c", "2/3", "1/3", 0.4822], ["F", "3d", 0.1705, 0.8295, 0.3146], ["F", "3d", 0.5025, 0.4975, 0.6935]], "relaxed_in": "r²SCAN+rVV10", "starting_structure": "a calculated one from the Alexandria database"}, "ground_state": {"method": "r²SCAN+rVV10", "program": "dft", "energy_above_hull_meV_per_atom": 180, "band_gap_eV": 3.56, "magnetic_order": "none"}, "notes_on_the_results": {"notes": ["The gap with spin–orbit coupling is HSE06's, less the 0.02 eV that the coupling takes from the gap in r²SCAN on this structure.", "The remaining notes are on the crystal's structure and ground state.", "The crystal's relaxation began in space group P3 with 9 atoms in the primitive cell, and ended within 0.03 Å of the higher symmetry of space group P3m1."], "on_the_method": {"known_error": "In our tests on ten ionic halides to which it gave 4 to 6 eV, HSE06 was 1.1 to 2.6 eV narrower than the measured band gap."}}, "run_times": {"this_property": ["HSE06 single point with band energies (9 atoms, 4×4×4 k-mesh, bands at 2 k-points): 23 s on 16 vCPUs (AMD EPYC).", "r²SCAN single point, 2 runs (9 atoms): 6 s (80 k-points) and 16 s (324 k-points) on 4 vCPUs (AMD EPYC).", "r²SCAN single point with band energies, 3 runs (9 atoms, 80 k-points): from 9 s (bands at 21 k-points) to 18 s (bands at 85 k-points) on 4 vCPUs (AMD EPYC), summing to 44 s.", "r²SCAN+SOC single point with band energies (9 atoms, 80 k-points, with a search for the band edges over many further k-points): 18 s on 16 vCPUs (AMD EPYC).", "Together these used 15 vCPU-minutes.", "Of these, the runs added for a study of the band edges with spin–orbit coupling (methods run: r²SCAN, r²SCAN+SOC) used 9.2 vCPU-minutes.", "A calculation may also rest on runs that weren't added for it."]}}